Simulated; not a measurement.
{"property": "capture of carriers at a defect's level", "host": "wurtzite AlN", "formula": "AlN", "space_group": "P6_3mc", "defect": "O on a site of N next to S on a site of N", "symbol": "O_N–S_N", "level": "(+1/0)", "series": ["Capture at the levels of O_N–S_N in wurtzite AlN", "Capture at the (+1/0) level of O_N in wurtzite AlN, alone and with a neighbouring defect", "Capture at the (+1/0) level of S_N in wurtzite AlN, alone and with a neighbouring defect"], "method": "Every value is calculated by DFT, and not measured, in our plane-wave PAW DFT code. Each is under its method's name: the screened hybrid HSE06; DD-r²SCAN, which is r²SCAN with a share of 1/ε∞ = 0.236 of unscreened exact exchange; the middle-range hybrid HISS; or plain r²SCAN, whose gap is too narrow. The cell has 160 sites, on r²SCAN's lattice, with one mean-value k-point and smooth cutoffs centred on 510 eV (HSE06 and HISS) and 540 eV (DD-r²SCAN and r²SCAN). Each charge's start came from a search of many sites, shapes and spins in r²SCAN and HSE06, on an earlier build. HSE06 relaxed those starts. To find two states that a downhill path joins, one charge's structure is then given the other charge and relaxed. Each method relaxed both states at those spins, and followed each along the line through the minima, with closed shells kept unpolarised. Lower electronic states were searched for at both minima's structures, and not at the other points. The points take a looser SCF tolerance than the default, which moved a test's energy by under 0.2 meV. Where the carrier leaves its orbital on the defect, the difference of the two curves is extended as a straight line. Levels have Kumagai and Oba's correction (Phys. Rev. B 89, 195205), and count from that method's own band edges. The ions beyond the cell are added, as a second vibration that a point charge displaces, to the relaxation energies, Huang–Rhys factors, light, barriers and cross-sections. Cross-sections follow Alkauskas, Yan and Van de Walle (Phys. Rev. B 90, 075202), on each method's anharmonic curves. All take HSE06's electron–phonon coupling with the bands within 26 meV of the edge, uncorrected for the cell's charge, and a point charge's Sommerfeld factor at HSE06's harmonic mean mass. That analysis is by our own code. There is no spin–orbit coupling, dispersion term, vibrational entropy or narrowing of the gap by vibrations.", "lab_check": {"result": "This kind missed most of the marks that were set before it was compared with measurements. Only its levels passed. The figures are HSE06's, mostly for Si, Ge and GaN, and no gate oxide or silicon nitride was checked.", "levels": "Passed in HSE06 and DD-r²SCAN, and missed in the other two. 55 of 57 were found, and missed by 0.13 eV on average (10% of the gap), and by up to 0.67. DD-r²SCAN's missed by 0.13, HISS's by 0.18 and r²SCAN's by 0.28. Differences within a host missed by 0.14 eV, which is 90% of their mean size, though those over 0.2 eV had the right sign in 93% of pairs. The only three in oxides (Ga₂O₃ and ZnO) were all about 0.4 eV too shallow (34 to 71% of their depth). HSE06's gaps of GaN and AlN are 8% too narrow, and the other hybrids' 5 to 16% too wide. Oxides' gaps may be further off.", "relaxation_energies": "Missed. 20 were too large by 0.17 eV on average (53% of the measured mean), as an offset and not a factor, and the other hybrids' were larger still. In GaN about 0.07 eV of that comes from how the measured ones are defined. Changes within a host were good to 28%, and those over 0.1 eV had the right sign in 96% of pairs. Ten phonon energies were 37% too low, largely as they leave out the ions beyond the cell.", "light": "Missed. All 16 energies were too low, by 0.45 eV on average (17%; DD-r²SCAN's missed by 12% and HISS's by 11%) and by up to 1.3 in ZnO, though changes over 0.2 eV within a host all had the right sign. Ten widths in GaN were within 11% on average, but their order was unreliable.", "cross_sections": "Missed badly. 30 of 44 got a value. The 16 that release under three times their relaxation energy were off by a median factor of 10, and by up to 10⁵. The other 14 were off by a median factor of about 6,000, and by up to 10¹⁰ or more, nearly all too low, as were all 7 at attractive centres.", "barriers": "Missed. The cross-sections' own had a value for only 11, which missed by 0.02 eV on average, or as much as their size. Of the 16 classical barriers on the curves, 8 were under 0.1 eV, and the rest were 0.12 to 2.3 eV. So a high barrier or a small cross-section here doesn't show that the real capture is slow."}, "known_error": "A random sample, of 69 levels of 25 defects, was repeated in HSE06 in a cell about twice as large, at one k-point. In gaps over 2 eV the levels moved by 0.3% of the gap on average, the relaxation energies by 1.5% of their mean and the barriers by 5% of theirs. In narrower gaps those were 1.3%, 7% and 27%, the last mostly in a few cases. Cross-sections typically moved under twofold, but at worst by over 10⁵ (in Ge). By the later, fuller set of those repeats, about one in nine distances between the minima, and one in seven Huang–Rhys factors, moved by 10% or more. Searching 26 crossings in all coordinates changed their barriers by about 20% of their mean, and lowered 5 by over 0.1 eV. In a small cell, VASP's HSE06 repeated 172 sums of the two relaxation energies to 0.3% of their mean in the wider gaps, and to 0.5% in the narrower. In one more it ended in another electronic state, and was 55% higher. A barrier that rests on an extended curve is rough. Searching 61 defects again, with three times the random moves, found a lower state at 7 of their 183 stable charges (4%).", "definitions": "Q is the mass-weighted distance along the straight line from the higher charge's minimum (x = 0) to the lower's (x = 1). A charge's relaxation energy is its energy at the other's structure above its own minimum. Its phonon energy is from the cell's curvature along Q about that minimum, and its Huang–Rhys factor counts the phonons in its relaxation. A barrier on the curves is the least classical energy at which the two states meet, with the carrier at its band's edge. Tunnelling or a crossing off the line can make a real activation energy far lower, and a repulsive centre's field adds to it. Marcus's is (released − λ)²/4λ, for the mean relaxation energy λ, where the two are within twofold. A capture is inverted if it releases more than the final charge's relaxation energy. Light's energies are vertical ones, between the level and that band's edge. They're given where they lie in the gap and both charges keep the carrier on the defect, and don't show that it glows. A width is at half height, for a Gaussian. It takes one vibration along the line for all those in the cell, and so is narrower than they would give wherever soft and stiff ones both take part. A cross-section is for direct capture by many phonons alone, into one final structure, and is the coefficient over √(3kT/m), with the density-of-states mass. It leaves out capture through excited or hydrogen-like states, other vibrations, Auger capture and light, so a real one can be far larger. The carrier is taken to be in its band, though many oxides trap holes by themselves. A host's atom between the sites, with an empty site beside it, has sometimes just swung aside by about 1 Å, with its bonds whole. A small v is a vacancy.", "notes_with_values_in_HSE06_unless_they_name_another_method": ["Some of these results are doubtful; see the notes after them."], "band_gap_eV": {"HSE06": 5.59, "DD-r²SCAN": 6.65, "HISS": 6.62, "r²SCAN": 4.91}, "level_above_valence_band_eV": {"HSE06": 4.28, "DD-r²SCAN": 4.94, "HISS": 4.87, "r²SCAN": 3.84}, "distance_between_the_minima_u½Å": {"HSE06": 3.24, "DD-r²SCAN": 3.24, "HISS": 3.25, "r²SCAN": 3.19}, "longest_move_of_an_atom_Å": {"HSE06": 0.59, "DD-r²SCAN": 0.58, "HISS": 0.59, "r²SCAN": 0.57}, "part_of_each_relaxation_energy_from_ions_beyond_the_cell_eV": 0.2, "states": [{"charge": 1, "net_spin_μB": 1, "structure_in_HSE06": "One O lies on a 4-fold site of N, with 4 Al at 1.86 to 2.04 Å. One S lies on a 4-fold site of N, with 4 Al at 2.21 to 2.28 Å. Those two atoms are 3.05 Å apart.", "relaxation_energy_eV": {"HSE06": 1.48, "DD-r²SCAN": 1.54, "HISS": 1.58, "r²SCAN": 1.47}, "phonon_energy_meV": {"HSE06": 38, "DD-r²SCAN": 39, "HISS": 39, "r²SCAN": 38}, "Huang_Rhys_factor": {"HSE06": 35.0, "DD-r²SCAN": 37.0, "HISS": 37.0, "r²SCAN": 35.0}}, {"charge": 0, "net_spin_μB": 0, "structure_in_HSE06": "One O lies 0.71 Å from a 4-fold site of N, with 3 Al at 1.76 to 1.89 Å. One S lies on a 4-fold site of N, with 4 Al at 2.19 to 2.37 Å and 1 O at 2.70 Å. Those two atoms are 2.70 Å apart. Of the host's other atoms, these have drawn together: Al–Al from 3.11 to 2.54 Å.", "relaxation_energy_eV": {"HSE06": 1.28, "DD-r²SCAN": 1.38, "HISS": 1.48, "r²SCAN": 1.2}, "phonon_energy_meV": {"HSE06": 37, "DD-r²SCAN": 38, "HISS": 39, "r²SCAN": 37}, "Huang_Rhys_factor": {"HSE06": 31.0, "DD-r²SCAN": 33.0, "HISS": 35.0, "r²SCAN": 29.0}}], "electron_capture": {"reaction": "O_N–S_N(+1) + e⁻ → O_N–S_N(0)", "centre": "attractive", "energy_released_eV": {"HSE06": 1.32, "DD-r²SCAN": 1.7, "HISS": 1.75, "r²SCAN": 1.06}, "barrier_on_the_curves_eV": {"HSE06": 0.0, "DD-r²SCAN": 0.05, "HISS": 0.03, "r²SCAN": 0.01}, "Marcus's_barrier_eV": {"HSE06": 0.0, "DD-r²SCAN": 0.01, "HISS": 0.01, "r²SCAN": 0.01}, "emitted_light_eV": {"DD-r²SCAN": 0.32, "HISS": 0.27}, "absorbed_light_that_frees_the_carrier_eV": {"HSE06": 2.79, "DD-r²SCAN": 3.24, "HISS": 3.32, "r²SCAN": 2.53}, "doubts_on_the_cross_section": "A value over 1.4e-13 cm² passes what s-wave scattering allows at 300 K, so it only shows that the capture is very fast.", "direct_multiphonon_cross_section_at_300_K_cm²": {"HSE06": 1.5e-12, "DD-r²SCAN": 4.7e-13, "HISS": 6.8e-13, "r²SCAN": 1.3e-12}, "its_range_among_the_hybrids_in_decades": 0.5, "in_HSE06": {"coupling_eV_per_u½Å": 0.096, "coupling_taken_at": "O_N–S_N(0)", "Sommerfeld_factor_at_300_K": 11.0, "coefficient_at_300_K_cm³_per_s": 3.2e-05, "cross_section_cm²": {"150 K": 3.1e-12, "450 K": 9.3e-13}, "its_activation_energy_near_300_K_eV": -0.03}}, "hole_capture": {"reaction": "O_N–S_N(0) + h⁺ → O_N–S_N(+1)", "centre": "neutral", "energy_released_eV": {"HSE06": 4.28, "DD-r²SCAN": 4.94, "HISS": 4.87, "r²SCAN": 3.84}, "barrier_on_the_curves_eV": {"DD-r²SCAN": "over 2.5", "HISS": "over 2.5"}, "Marcus's_barrier_eV": {"HSE06": 1.53, "DD-r²SCAN": 2.07, "HISS": 1.83, "r²SCAN": 1.18}, "emitted_light_eV": {"HSE06": 2.8, "DD-r²SCAN": 3.4, "HISS": 3.3, "r²SCAN": 2.37}, "its_width_at_0_K_eV": {"HSE06": 0.57, "DD-r²SCAN": 0.58, "HISS": 0.59, "r²SCAN": 0.57}, "absorbed_light_that_frees_the_carrier_eV": {"HSE06": 5.55, "DD-r²SCAN": 6.33, "HISS": 6.35}, "direct_multiphonon_cross_section_at_300_K_cm²": {"HSE06": "under 1e-24", "DD-r²SCAN": "under 1e-24", "HISS": "under 1e-24", "r²SCAN": "under 1e-24"}, "in_HSE06": {"coupling_eV_per_u½Å": 0.0074, "coupling_taken_at": "O_N–S_N(+1)", "Sommerfeld_factor_at_300_K": 1.0}}, "agreement_between_methods": {"the_level_lies": {"in the gap's upper half": "HSE06, DD-r²SCAN, HISS and r²SCAN"}, "the_lower_barrier_on_the_curves_is": {"the electron's": "HSE06, DD-r²SCAN, HISS and r²SCAN"}, "the_electron's_capture_is": {"inverted": "HSE06, DD-r²SCAN and HISS", "not inverted": "r²SCAN"}, "the_hole's_capture_is": {"inverted": "HSE06, DD-r²SCAN, HISS and r²SCAN"}, "range_of_λ_among_the_hybrids_as_percent_of_its_mean": 10}, "atoms_in_HSE06": {"orbital_that_takes_the_carrier": "By Löwdin's projections at x = 0.4 and one k-point, which can make like atoms differ, it has 25% on Al3 (mostly p), 22% on Al4 (mostly p), 10% on O1 (mostly p), 6% on N1 (mostly p) and 6% on N2 (mostly p), and 5% on the half of the atoms that is furthest from the defect.", "bonds_and_near_distances_that_change_most_Å_from_+1_to_0": ["Al4–O1 2.035 → 2.724", "Al3–Al4 2.683 → 2.537", "Al2–O1 1.883 → 1.762", "Al3–O1 1.975 → 1.886", "Al3–S1 2.282 → 2.371", "Al1–O1 1.865 → 1.779"], "columns": "atom | place at x = 0, in Å from the defect's middle | move to x = 1, in Å | moments at x = 0 and 1, in μB", "nearest_atoms": ["O1 | -1.52 -0.10 -0.06 | 0.47 -0.26 -0.24 | 0.10 0.00", "S1 | 1.52 0.10 0.06 | 0.06 0.02 0.03 | 0.00 0.00", "Al1 | -1.48 -1.82 0.66 | 0.06 -0.01 -0.03 | 0.01 0.00", "Al2 | -1.48 0.03 -1.94 | 0.06 -0.04 -0.05 | 0.01 0.00", "Al3 | -0.33 1.19 0.84 | -0.15 -0.12 -0.05 | 0.25 0.00", "Al4 | -3.00 1.05 0.73 | -0.01 0.08 0.14 | 0.16 0.00", "Al5 | 1.62 -2.00 0.76 | 0.01 0.01 -0.01 | 0.00 0.00", "Al6 | 3.39 1.09 0.76 | 0.03 0.00 0.01 | 0.00 0.00", "Al7 | 1.62 0.06 -2.20 | 0.01 0.01 0.05 | 0.00 0.00", "N1 | -3.06 0.95 2.62 | -0.10 0.07 0.14 | 0.06 0.00", "N2 | -3.09 2.80 0.04 | -0.05 0.07 0.03 | 0.07 0.00"]}, "curves_in_HSE06": {"columns": "x | Q in u½Å | the cell's energy in eV above its own minimum, of O_N–S_N(+1) | of O_N–S_N(0). Brackets mark a point that the curve leaves out, as one charge's electrons are changing their state there or before it, and a dash one that wasn't obtained.", "points": ["-0.80 | -2.59 | 2.690 | 4.204", "-0.65 | -2.12 | 1.477 | 3.003", "-0.49 | -1.58 | 0.665 | 2.165", "-0.31 | -1.02 | 0.226 | 1.642", "0.00 | 0.00 | 0.000 | 1.076", "0.20 | 0.65 | 0.060 | 0.781", "0.40 | 1.30 | 0.221 | 0.495", "0.60 | 1.95 | 0.472 | 0.243", "0.80 | 2.59 | 0.820 | 0.065", "1.00 | 3.24 | 1.275 | 0.000", "1.30 | 4.21 | 2.173 | 0.162", "1.57 | 5.09 | 3.223 | 0.613", "1.85 | 5.99 | 4.562 | 1.406", "2.14 | 6.94 | 6.228 | 2.600"]}, "host_crystal": {"primitive_cell_Å": ["3.1071 0.0000 0.0000", "-1.5536 2.6908 0.0000", "0.0000 0.0000 4.9789"], "supercell_matrix": [[-4, 0, 0], [1, -2, 2], [2, 5, 0]], "nearest_image_Å": 12.4, "means_over_directions_in_r²SCAN": {"optical_permittivity": 4.24, "static_permittivity": 8.23, "mean_longitudinal_optical_phonon_meV": 113}, "masses_of_one_band_and_valley_in_HSE06": {"electron": {"density_of_states": 0.3, "harmonic_mean": 0.3}, "hole": {"density_of_states": 1.6, "harmonic_mean": 0.64}}}, "notes_on_the_results": {"notes_with_values_in_HSE06_unless_they_name_another_method": ["O_N–S_N(+1) is never the lowest charge (a negative U), by at least 0.02 eV: +2 and 0 are equal at 4.29 eV from the valence band's edge."]}, "run_times": ["HSE06 relaxation and search for lower electronic states in our DFT code, 3 runs (160 atoms): 24 to 29 s each on one H100.", "HSE06 in our DFT code: both charges' relaxations, the points of both curves, and the searches for lower electronic states (160 atoms): 179 s on one H100.", "HSE06 relaxation of the perfect supercell, and band edges in the primitive cell, in our DFT code (160 atoms): 10 s on one H200.", "HSE06 electron–phonon couplings with the band edges in our DFT code (160 atoms): 85 s on one H100.", "DD-r²SCAN in our DFT code: both charges' relaxations, the points of both curves, and the searches for lower electronic states (160 atoms): 161 s on one H100.", "DD-r²SCAN relaxation of the perfect supercell, and band edges in the primitive cell, in our DFT code (160 atoms): 15 s on one H200.", "HISS in our DFT code: both charges' relaxations, the points of both curves, and the searches for lower electronic states (160 atoms): 216 s on one H100.", "HISS relaxation of the perfect supercell, and band edges in the primitive cell, in our DFT code (160 atoms): 26 s on one H200.", "r²SCAN in our DFT code: both charges' relaxations, the points of both curves, and the searches for lower electronic states (160 atoms): 663 s on 32 vCPUs (AMD EPYC 9755).", "r²SCAN relaxation of the perfect supercell, and band edges in the primitive cell, in our DFT code (160 atoms): 20 s on one H200."]}